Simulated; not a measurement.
{"formula": "MoO2", "space_group": "R3m", "property": "one free layer's structure and bands, and the energy to peel it off the crystal", "method": {"name": "r²SCAN+U+rVV10 (U = 2.7 eV on Mo), with HSE06 for the gap that is marked so", "program": "dft", "known_error": "Layers with moments or a Hubbard U are all but untested against measurement, and in our tests of r²SCAN+rVV10 on others its exfoliation energies lay within the wide scatter of measurements for three crystals and 35% under the one measurement for a fourth, the gaps of 11 monolayers were on average a fifth narrower than tunnelling spectra give on a substrate (which itself narrows them), and the ionisation energies of three dichalcogenides were within 0.15 eV of the usual values on a substrate, so that with the narrow gaps their affinities came out 0.4 to 0.6 eV too large, while wide-gap BN's ionisation energy was 1.5 eV too small. Those tests were all without HSE06."}, "notes": ["The layer's gap and levels depend on the Hubbard U, and on the program: in our tests on three such layers, two programs' gaps differed by 0.03 to 0.5 eV.", "The layer's values leave out spin–orbit coupling.", "The shortest contact between the crystal's layers is O–O.", "The layer was relaxed with about 14 Å of vacuum between its images, keeping its symmetry, and wasn't tested for distortions or unstable vibrations. Its cell is converged to about 0.3% by its stress, with any steps made between relaxations in fixed cells.", "The space group and the ground state are the bulk crystal's, as are the sizes of the errors in the later notes, though their warnings about the method hold for the layer too.", "The remaining notes are on the crystal's structure and ground state.", "In our tests on oxides, the gap in r²SCAN with a U missed measured ones by 0.5 eV on average, and was about as often too wide as too narrow."], "caution": "Some of these results are doubtful; see the notes after them.", "structure": {"free_layer": {"layer_group_in_its_standard_setting": "p-6m2", "cell": {"a": 2.807, "b": 2.807, "gamma": 120.0}, "columns": ["element", "x", "y", "height_Å"], "atoms": [["Mo", 0.6667, 0.3333, 0.0], ["O", 0.0, 0.0, -1.214], ["O", 0.0, 0.0, 1.214]], "relaxed_in": "r²SCAN+U+rVV10 (U = 2.7 eV on Mo)"}, "bulk_crystal": {"cell": {"a": 2.807, "c": 14.768}, "sites": [["Mo", "3a", 0, 0, 0], ["O", "3a", 0, 0, 0.2512], ["O", "3a", 0, 0, 0.4155]], "relaxed_in": "r²SCAN+U+rVV10 (U = 2.7 eV on Mo)", "starting_structure": "a calculated one from the Open Quantum Materials Database"}}, "values": {"exfoliation_energy_meV_per_Å2": 23.8, "exfoliation_energy_meV_per_atom": 54, "layer_band_gap_eV": 0.89, "layer_gap_is_direct": false, "layer_least_direct_gap_eV": 2.1, "layer_valence_top_at": "Γ", "layer_conduction_bottom_at": "K", "layer_band_gap_hse06_eV": 1.46, "layer_ionisation_energy_eV": 7.07, "layer_electron_affinity_eV": 6.18, "layer_magnetic_order": "none", "layer_thickness_between_outermost_nuclei_Å": 2.43, "layer_strain_when_freed_percent": 0.0, "layer_spacing_in_the_crystal_Å": 4.92, "shortest_contact_between_layers_Å": 2.98}, "ground_state": {"method": "r²SCAN+U+rVV10", "program": "dft", "energy_above_hull_meV_per_atom": 299, "magnetic_order": "none"}, "notes_on_the_results": {"notes": ["Where the edges lie is less sure than the gap, since other valleys may come close.", "In HSE06, by the DFT code, at the same positions and without spin–orbit coupling, the layer's gap is 1.46 eV, indirect by 1.16 eV. The crystal's gap in HSE06 is 1.10 eV.", "The remaining notes are on the crystal's structure and ground state.", "The crystal lies 299 meV per atom above another structure of this formula, one from the Materials Project in space group P4_2/mnm."]}, "run_times": {"this_property": ["r²SCAN+U+rVV10 single point, 4 runs (3 atoms): from 6 s (64 k-points, cell with vacuum) to 14 s (968 k-points) on 4 vCPUs (AMD EPYC), summing to 37 s.", "r²SCAN+U+rVV10 relaxation in a fixed cell, 2 runs (3 atoms, 121 k-points, cell with vacuum, 3 steps): 8 s each on 4 vCPUs (AMD EPYC).", "r²SCAN+U+rVV10 single point with band energies, 2 runs (3 atoms, 64 k-points, cell with vacuum): 6 s (bands at 16 k-points) and 11 s (bands at 75 k-points) on 4 vCPUs (AMD EPYC).", "HSE06 single point with band energies (3 atoms, 200 k-points, bands at 1 k-point, cell with vacuum): 8 s on 16 vCPUs (AMD EPYC).", "HSE06 single point with band energies (3 atoms, 500 k-points, bands at 2 k-points): 10 s on 16 vCPUs (AMD EPYC).", "Together these used 9.5 vCPU-minutes."]}}